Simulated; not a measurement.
{"formula": "Ti2AgZn3", "space_group": "P4/mmm", "property": "electric field gradients and quadrupole couplings", "method": {"name": "r²SCAN", "program": "dft", "known_error": "In our tests on 74 crystals, none a known magnet or with a U, 83 quadrupole couplings lay typically 10% from the measured ones, but small ones can be far off, and in four salts with nearly degenerate d orbitals Fe's Mössbauer splittings were mostly 1.6 to 3 times too large."}, "notes": ["The gradients are for atoms at rest. Vzz is the tensor's principal value of largest size. A coupling is the size of eQVzz/h, for the isotope's tabulated quadrupole moment Q (Stone, IAEA, INDC(NDS)-0833, 2021). A site's number counts its element's sites in the structure's order.", "The gradients are those of the magnetic state, whose order, uneven filling of the orbitals or slight distortion can give a site a gradient or an asymmetry that the structure's symmetry forbids. Where it makes a site's atoms differ, the largest is given. An NQR line leaves out the hyperfine field of that order, which would split it.", "The remaining notes are on the crystal's structure and ground state.", "r²SCAN can give a metal moments that are too large, or that the real one lacks, and can choose the wrong order."], "caution": "Some of these results are doubtful; see the notes after them.", "structure": {"cell": {"a": 2.823, "c": 11.633}, "sites": [["Ti", "2g", 0, 0, 0.3328], ["Ag", "1a", 0, 0, 0], ["Zn", "1d", 0.5, 0.5, 0.5], ["Zn", "2h", 0.5, 0.5, 0.1657]], "relaxed_in": "r²SCAN", "starting_structure": "a calculated one from the Alexandria database"}, "values": {"sites": {"Ti": {"Vzz_1e21_V_per_m2": 1.35, "asymmetry": 0.0, "isotope": "49Ti", "quadrupole_coupling_size_MHz": 8.07, "highest_NQR_line_MHz": 1.73}, "Ag": {"Vzz_1e21_V_per_m2": 2.28, "asymmetry": 0.0}, "Zn1": {"Vzz_1e21_V_per_m2": -5.11, "asymmetry": 0.0, "Vzz_axis": "along c", "isotope": "67Zn", "quadrupole_coupling_size_MHz": 15.1, "highest_NQR_line_MHz": 4.52}, "Zn2": {"Vzz_1e21_V_per_m2": -1.64, "asymmetry": 0.0, "Vzz_axis": "along c", "isotope": "67Zn", "quadrupole_coupling_size_MHz": 4.84, "highest_NQR_line_MHz": 1.45}}}, "ground_state": {"method": "r²SCAN", "program": "dft", "energy_above_hull_meV_per_atom": 42, "magnetic_order": "antiferromagnetic", "kind_of_order_is_decided_in_this_method": false}, "notes_on_the_results": {"notes": ["At Ti and Ag, a coarser mesh of k-points may change the gradient by up to a quarter, or by 0.04 × 10²¹ V/m² where it is small.", "The remaining notes are on the crystal's structure and ground state.", "The magnetic order is undecided, since the lowest states are too close to rank with confidence."]}, "run_times": {"this_property": ["r²SCAN single point with electric field gradients, 2 runs (6 atoms, spin-polarised): 62 s (1,936 k-points) and 85 s (4,410 k-points) on 16 vCPUs (AMD EPYC)."]}}